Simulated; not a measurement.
{"material": "amorphous Y₀.₉Ga₀.₁O₁.₅ on Si", "family": "amorphous insulators on silicon, germanium and other cubic channels", "design": {"channel": "Si", "host": "Y", "guest": "Ga", "share": 0.1, "nitrogen": 0}, "what": "one periodic stack of amorphous Y₀.₉Ga₀.₁O₁.₅ and Si(001), with two interfaces", "formula": "Ga4Y40O82Si88", "method": "A stack is periodic, with two abrupt interfaces on Si(001), and has no native oxide, interlayer, hydrogen or fixed charge. The insulator has just enough extra anions to take the electrons of the faces' cut bonds. The insulator was melted and quenched between the faces by the learned potential PET-MAD, with every mass set to 25 u, under restraints that keep the channel whole, its back bonds free of anions, the anions apart and the film unpolarised. Then r²SCAN relaxed it for up to about eight steps at one k-point, with the channel's inner planes held, and lined up the two sides by the potentials at their atoms. The insulator's edges are medians over 6 cells of the glass alone, which PET-MAD quenched and r²SCAN relaxed. They are from PBE0 with 1/ε∞ of exact exchange, in one snapshot of PET-MAD's zero-point and 300 K vibrations. The channel's edges are HSE06's at r²SCAN's lattice, with the valence edge raised as spin–orbit coupling raises r²SCAN's. The code is our DFT code, but for the channel's lattice and spin–orbit shift and the glass's ε∞, which are VASP's.", "check_against_measurements": {"summary": "This method failed its check, against internal photoemission from one group on 12 channels and photoemission from seven groups on silicon. Between channels, a change in the insulator's conduction edge over the channel's valence edge was 0.68 eV off (root mean square), where 0.5 was allowed and predicting no change gives 0.70. A change of insulator was 0.69 eV off for electrons, against 0.64, and 0.87 for holes, against 0.92. Without silica, both were about twice as far off as predicting no change. Against internal photoemission, the conduction edges of insulators other than silica lay 0.5 eV too low on silicon, on average, and 0.5 eV too high on germanium. Barriers for holes were 0.7 eV too high on average, and Al₂O₃'s and HfO₂'s on silicon 0.9 to 2.3 eV too high. Nine of the alloy channels weren't compared, SiGe among them. The channel's gap, which the barrier for electrons subtracts, is unchecked, as are the density, the permittivity and the bonds.", "properties": {}}, "caveats": ["The potential feels no long-range field, and it sets where the ions near the interface end up, and so the interface's dipole. Melting eight pairs again in r²SCAN moved their mean barriers by up to 0.7 eV, and the standard errors leave that out.", "A stack has a gap if r²SCAN gives it over 0.3 eV at its one k-point. The others are averaged in, and the mean is unsound if they are the majority.", "By our own rule, a cell is partly crystallised if its cations' strongest Bragg peak is over half a perfect crystal's. Glassy ones have 0.15 to 0.4 of it, and some lie between.", "The hybrid's gaps of these glasses can miss those of real films by about 2 eV either way. Silica's is 9.9 eV against a measured 8.9 (Afanas'ev and Stesmans, 2000)."], "against_photoemission": "This very pair wasn't compared. In the check's Y₂O₃ on Si, the insulator's conduction edge over the channel's valence edge is 0.13 eV below the median of 2 series of measurements (whose values span 0.4 eV), and the barrier for holes is 0.14 eV below the median of 2 series of measurements (whose values span 0.8 eV). This design may miss by another amount.", "this_stack": {"electron_barrier_ev": 1.651, "hole_barrier_ev": 2.909, "r2scan_gap_at_one_k_point_ev": 1.137}, "mean_of_all_stacks": {"electron_barrier_ev": 1.651, "hole_barrier_ev": 2.909, "percent_with_a_gap": 100.0}, "partly_crystallised": false, "strongest_bragg_peak_of_the_cations": 0.435, "mean_atom_of_the_channel_faces": {"bonds_to_insulator_anions": 2.0, "bonds_to_insulator_cations": 0.0, "bonds_along_the_face": 0.0, "share_with_under_four_bonds": 0.0}, "largest_force_left_ev_angstrom": 0.079, "quench_ps": 14.4, "structure_from_learned_potential": {"lattice_angstrom": [[10.88, 0.0, 0.0], [0.0, 10.88, 0.0], [0.0, 0.0, 30.904]], "sites_fractional": [["Si", 0.9801, 0.9726, 0.4467], ["Si", 0.2626, 0.283, 0.4365], ["Si", 0.0115, 0.5201, 0.4359], ["Si", 0.2231, 0.7208, 0.4427], ["Si", 0.5165, 0.0211, 0.4391], ["Si", 0.7384, 0.2127, 0.448], ["Si", 0.4778, 0.4798, 0.4463], ["Si", 0.7517, 0.7854, 0.4435], ["Si", 0.1248, 0.3863, 0.3915], ["Si", 0.3752, 0.1335, 0.3967], ["Si", 0.1209, 0.87, 0.3997], ["Si", 0.3768, 0.6239, 0.3994], ["Si", 0.6296, 0.3708, 0.4044], ["Si", 0.8805, 0.1203, 0.3996], ["Si", 0.6227, 0.8838, 0.3943], ["Si", 0.8658, 0.6375, 0.3992], ["Si", 0.9993, 0.2491, 0.353], ["Si", 0.2488, 0.9997, 0.3548], ["Si", 0.9971, 0.7507, 0.3528], ["Si", 0.256, 0.5063, 0.3506], ["Si", 0.5053, 0.255, 0.3537], ["Si", 0.7544, 0.0034, 0.3519], ["Si", 0.4989, 0.7503, 0.3534], ["Si", 0.7481, 0.4996, 0.356], ["Si", 0.125, 0.125, 0.308], ["Si", 0.375, 0.375, 0.308], ["Si", 0.125, 0.625, 0.308], ["Si", 0.375, 0.875, 0.308], ["Si", 0.625, 0.125, 0.308], ["Si", 0.875, 0.375, 0.308], ["Si", 0.625, 0.625, 0.308], ["Si", 0.875, 0.875, 0.308], ["Si", 0.0, 0.0, 0.264], ["Si", 0.25, 0.25, 0.264], ["Si", 0.0, 0.5, 0.264], ["Si", 0.25, 0.75, 0.264], ["Si", 0.5, 0.0, 0.264], ["Si", 0.75, 0.25, 0.264], ["Si", 0.5, 0.5, 0.264], ["Si", 0.75, 0.75, 0.264], ["Si", 0.125, 0.375, 0.22], ["Si", 0.375, 0.125, 0.22], ["Si", 0.125, 0.875, 0.22], ["Si", 0.375, 0.625, 0.22], ["Si", 0.625, 0.375, 0.22], ["Si", 0.875, 0.125, 0.22], ["Si", 0.625, 0.875, 0.22], ["Si", 0.875, 0.625, 0.22], ["Si", 0.0, 0.25, 0.176], ["Si", 0.25, 0.0, 0.176], ["Si", 0.0, 0.75, 0.176], ["Si", 0.25, 0.5, 0.176], ["Si", 0.5, 0.25, 0.176], ["Si", 0.75, 0.0, 0.176], ["Si", 0.5, 0.75, 0.176], ["Si", 0.75, 0.5, 0.176], ["Si", 0.125, 0.125, 0.132], ["Si", 0.375, 0.375, 0.132], ["Si", 0.125, 0.625, 0.132], ["Si", 0.375, 0.875, 0.132], ["Si", 0.625, 0.125, 0.132], ["Si", 0.875, 0.375, 0.132], ["Si", 0.625, 0.625, 0.132], ["Si", 0.875, 0.875, 0.132], ["Si", 0.0022, 0.9984, 0.0861], ["Si", 0.2457, 0.2533, 0.0878], ["Si", 0.9988, 0.5017, 0.0872], ["Si", 0.2507, 0.7495, 0.0856], ["Si", 0.5023, 0.9981, 0.0884], ["Si", 0.7496, 0.2509, 0.0902], ["Si", 0.4972, 0.5033, 0.0871], ["Si", 0.7526, 0.7481, 0.0866], ["Si", 0.1224, 0.3768, 0.0421], ["Si", 0.3757, 0.1293, 0.0469], ["Si", 0.1276, 0.8767, 0.0394], ["Si", 0.3717, 0.6182, 0.0392], ["Si", 0.6332, 0.3829, 0.0469], ["Si", 0.8716, 0.1282, 0.0457], ["Si", 0.6275, 0.8718, 0.0429], ["Si", 0.879, 0.6281, 0.0408], ["Si", 0.9736, 0.2695, 0.0014], ["Si", 0.2835, 0.9869, 0.0003], ["Si", 0.0191, 0.7341, 0.9942], ["Si", 0.2223, 0.5136, 0.9934], ["Si", 0.5184, 0.2448, 0.0077], ["Si", 0.7285, 0.0253, 0.0021], ["Si", 0.4875, 0.7621, 0.9985], ["Si", 0.7709, 0.4811, 0.9987], ["Y", 0.541, 0.4542, 0.9093], ["Y", 0.7188, 0.2886, 0.8288], ["O", 0.1455, 0.8694, 0.7023], ["O", 0.8734, 0.7687, 0.6774], ["O", 0.8087, 0.7906, 0.777], ["O", 0.8302, 0.9228, 0.58], ["O", 0.5799, 0.3122, 0.7781], ["O", 0.4285, 0.0987, 0.6225], ["O", 0.2797, 0.0371, 0.9505], ["O", 0.5809, 0.626, 0.6799], ["Y", 0.865, 0.0068, 0.7996], ["Y", 0.3947, 0.297, 0.8131], ["O", 0.4197, 0.421, 0.6199], ["Y", 0.7114, 0.8153, 0.9063], ["O", 0.0807, 0.4452, 0.5526], ["O", 0.1443, 0.7837, 0.5991], ["Y", 0.0205, 0.8162, 0.8809], ["O", 0.265, 0.4478, 0.9484], ["O", 0.9491, 0.4385, 0.4728], ["O", 0.3746, 0.3861, 0.7262], ["O", 0.4059, 0.8345, 0.6503], ["Ga", 0.6599, 0.2637, 0.6366], ["O", 0.6494, 0.9385, 0.6884], ["O", 0.7619, 0.002, 0.9513], ["O", 0.2523, 0.2126, 0.8563], ["O", 0.7616, 0.3925, 0.6452], ["O", 0.7877, 0.5282, 0.7283], ["Y", 0.7685, 0.5966, 0.6557], ["O", 0.3039, 0.6869, 0.7684], ["O", 0.586, 0.6043, 0.7744], ["O", 0.1213, 0.6109, 0.4585], ["Y", 0.4352, 0.4137, 0.549], ["O", 0.2693, 0.6325, 0.6786], ["O", 0.2258, 0.4408, 0.8127], ["O", 0.5041, 0.8688, 0.7608], ["O", 0.0602, 0.3829, 0.8883], ["O", 0.9787, 0.5214, 0.6591], ["Y", 0.445, 0.6819, 0.8165], ["O", 0.6769, 0.073, 0.7923], ["O", 0.1225, 0.1396, 0.778], ["Y", 0.3365, 0.8247, 0.7183], ["Y", 0.5796, 0.4436, 0.7267], ["O", 0.675, 0.7511, 0.4873], ["O", 0.488, 0.2928, 0.9589], ["O", 0.9462, 0.2257, 0.5761], ["O", 0.3569, 0.9201, 0.5597], ["Y", 0.1478, 0.6356, 0.5387], ["O", 0.6235, 0.1159, 0.4584], ["O", 0.0191, 0.1945, 0.9591], ["Y", 0.2257, 0.516, 0.744], ["O", 0.0523, 0.8858, 0.812], ["O", 0.0351, 0.0148, 0.6373], ["O", 0.8121, 0.2225, 0.4945], ["Y", 0.2764, 0.0508, 0.5093], ["O", 0.959, 0.7955, 0.9521], ["O", 0.0426, 0.0121, 0.4932], ["Y", 0.7622, 0.1158, 0.5575], ["O", 0.1998, 0.7242, 0.8952], ["Y", 0.1242, 0.088, 0.7115], ["Y", 0.0523, 0.3148, 0.8125], ["Ga", 0.4881, 0.1412, 0.5685], ["O", 0.0528, 0.3759, 0.7427], ["O", 0.2641, 0.7648, 0.4911], ["Ga", 0.0741, 0.1613, 0.6095], ["O", 0.5148, 0.5266, 0.4943], ["O", 0.7626, 0.2509, 0.9028], ["O", 0.3518, 0.609, 0.5603], ["Y", 0.9297, 0.4254, 0.6006], ["O", 0.7134, 0.5189, 0.9521], ["O", 0.5836, 0.7512, 0.5838], ["Y", 0.3631, 0.2725, 0.6641], ["Y", 0.3598, 0.8514, 0.9129], ["O", 0.5239, 0.7348, 0.948], ["O", 0.8604, 0.8847, 0.4588], ["O", 0.737, 0.1133, 0.6291], ["O", 0.1186, 0.6214, 0.9824], ["O", 0.441, 0.9525, 0.4772], ["Y", 0.2678, 0.958, 0.6213], ["Y", 0.5961, 0.1501, 0.9203], ["O", 0.4107, 0.1017, 0.7953], ["Y", 0.0867, 0.6988, 0.6608], ["Y", 0.2128, 0.0291, 0.8257], ["Y", 0.4206, 0.6294, 0.6307], ["O", 0.1845, 0.2223, 0.4762], ["O", 0.527, 0.2737, 0.869], ["Y", 0.0221, 0.9128, 0.5615], ["O", 0.3312, 0.0577, 0.7047], ["O", 0.5943, 0.0157, 0.5556], ["Y", 0.5327, 0.0936, 0.7358], ["O", 0.6157, 0.1295, 0.995], ["O", 0.8178, 0.5825, 0.5875], ["Y", 0.5669, 0.9283, 0.6212], ["O", 0.6817, 0.4799, 0.8635], ["O", 0.8401, 0.9341, 0.8707], ["O", 0.6048, 0.2712, 0.577], ["O", 0.617, 0.7658, 0.8479], ["Y", 0.7637, 0.6116, 0.8147], ["O", 0.3776, 0.8681, 0.9909], ["O", 0.3565, 0.8773, 0.8445], ["O", 0.8764, 0.4308, 0.822], ["Y", 0.7777, 0.7396, 0.5492], ["Y", 0.5364, 0.9606, 0.8269], ["Y", 0.6568, 0.7701, 0.7308], ["Y", 0.2131, 0.5249, 0.8813], ["Y", 0.0171, 0.2887, 0.5086], ["O", 0.1626, 0.2279, 0.6535], ["Y", 0.9057, 0.1034, 0.9031], ["O", 0.9009, 0.175, 0.8338], ["O", 0.4099, 0.5423, 0.8681], ["O", 0.1636, 0.0761, 0.5681], ["Y", 0.4581, 0.7766, 0.5245], ["Y", 0.8483, 0.9696, 0.6645], ["O", 0.8739, 0.6635, 0.8762], ["Ga", 0.9498, 0.4884, 0.7202], ["O", 0.0497, 0.6257, 0.7335], ["O", 0.8811, 0.3813, 0.9834], ["O", 0.0952, 0.0335, 0.8887], ["O", 0.5448, 0.9669, 0.8996], ["Y", 0.8677, 0.4606, 0.8974], ["O", 0.563, 0.2519, 0.6861], ["O", 0.3796, 0.2159, 0.5332], ["O", 0.3631, 0.381, 0.4578], ["Y", 0.1902, 0.2078, 0.9198], ["O", 0.9308, 0.0041, 0.7286], ["O", 0.9773, 0.7411, 0.5331], ["Y", 0.9967, 0.8072, 0.7498]]}, "structure_after_r2scan": {"lattice_angstrom": [[10.88, 0.0, 0.0], [0.0, 10.88, 0.0], [0.0, 0.0, 30.904]], "sites_fractional": [["Si", 0.9803, 0.9694, 0.4446], ["Si", 0.2623, 0.2802, 0.4357], ["Si", 0.0116, 0.5163, 0.4345], ["Si", 0.2224, 0.7177, 0.4414], ["Si", 0.5154, 0.0187, 0.4379], ["Si", 0.7371, 0.2091, 0.4466], ["Si", 0.4767, 0.4777, 0.4451], ["Si", 0.7523, 0.7835, 0.4412], ["Si", 0.125, 0.3835, 0.3906], ["Si", 0.3746, 0.1322, 0.3961], ["Si", 0.1214, 0.8674, 0.3986], ["Si", 0.3773, 0.6227, 0.3988], ["Si", 0.6295, 0.369, 0.4044], ["Si", 0.8805, 0.1192, 0.3989], ["Si", 0.6221, 0.8827, 0.3931], ["Si", 0.8657, 0.6348, 0.3986], ["Si", 0.9986, 0.2478, 0.3523], ["Si", 0.2484, 0.9988, 0.3542], ["Si", 0.9963, 0.7489, 0.3522], ["Si", 0.2557, 0.5052, 0.3502], ["Si", 0.5051, 0.2544, 0.3534], ["Si", 0.7542, 0.0029, 0.3513], ["Si", 0.4985, 0.7492, 0.3526], ["Si", 0.7473, 0.4981, 0.3554], ["Si", 0.125, 0.125, 0.308], ["Si", 0.375, 0.375, 0.308], ["Si", 0.125, 0.625, 0.308], ["Si", 0.375, 0.875, 0.308], ["Si", 0.625, 0.125, 0.308], ["Si", 0.875, 0.375, 0.308], ["Si", 0.625, 0.625, 0.308], ["Si", 0.875, 0.875, 0.308], ["Si", 0.0, 0.0, 0.264], ["Si", 0.25, 0.25, 0.264], ["Si", 0.0, 0.5, 0.264], ["Si", 0.25, 0.75, 0.264], ["Si", 0.5, 0.0, 0.264], ["Si", 0.75, 0.25, 0.264], ["Si", 0.5, 0.5, 0.264], ["Si", 0.75, 0.75, 0.264], ["Si", 0.125, 0.375, 0.22], ["Si", 0.375, 0.125, 0.22], ["Si", 0.125, 0.875, 0.22], ["Si", 0.375, 0.625, 0.22], ["Si", 0.625, 0.375, 0.22], ["Si", 0.875, 0.125, 0.22], ["Si", 0.625, 0.875, 0.22], ["Si", 0.875, 0.625, 0.22], ["Si", 0.0, 0.25, 0.176], ["Si", 0.25, 0.0, 0.176], ["Si", 0.0, 0.75, 0.176], ["Si", 0.25, 0.5, 0.176], ["Si", 0.5, 0.25, 0.176], ["Si", 0.75, 0.0, 0.176], ["Si", 0.5, 0.75, 0.176], ["Si", 0.75, 0.5, 0.176], ["Si", 0.125, 0.125, 0.132], ["Si", 0.375, 0.375, 0.132], ["Si", 0.125, 0.625, 0.132], ["Si", 0.375, 0.875, 0.132], ["Si", 0.625, 0.125, 0.132], ["Si", 0.875, 0.375, 0.132], ["Si", 0.625, 0.625, 0.132], ["Si", 0.875, 0.875, 0.132], ["Si", 0.0015, 0.999, 0.0862], ["Si", 0.2451, 0.2532, 0.0875], ["Si", 0.9988, 0.5007, 0.0866], ["Si", 0.2506, 0.7501, 0.0856], ["Si", 0.5017, 0.998, 0.0882], ["Si", 0.7499, 0.25, 0.09], ["Si", 0.4972, 0.503, 0.0874], ["Si", 0.7523, 0.7479, 0.0866], ["Si", 0.1221, 0.3754, 0.0408], ["Si", 0.3739, 0.1278, 0.0463], ["Si", 0.1262, 0.8771, 0.0394], ["Si", 0.3718, 0.6181, 0.0394], ["Si", 0.6315, 0.3813, 0.047], ["Si", 0.8704, 0.1265, 0.0448], ["Si", 0.6262, 0.8709, 0.0425], ["Si", 0.8773, 0.6274, 0.0404], ["Si", 0.9702, 0.269, 0.0003], ["Si", 0.2823, 0.9841, 0.9998], ["Si", 0.0187, 0.7342, 0.9944], ["Si", 0.2226, 0.516, 0.9933], ["Si", 0.5169, 0.2431, 0.0077], ["Si", 0.7252, 0.0241, 0.0014], ["Si", 0.4857, 0.7612, 0.9981], ["Si", 0.7678, 0.4799, 0.9986], ["Y", 0.5315, 0.4547, 0.9104], ["Y", 0.7109, 0.2875, 0.829], ["O", 0.1381, 0.8605, 0.7013], ["O", 0.8658, 0.7607, 0.6751], ["O", 0.8016, 0.7841, 0.7756], ["O", 0.8279, 0.9153, 0.5758], ["O", 0.5722, 0.3201, 0.7801], ["O", 0.4249, 0.0914, 0.6211], ["O", 0.2754, 0.0331, 0.9496], ["O", 0.5746, 0.617, 0.6777], ["Y", 0.8591, 0.0043, 0.7984], ["Y", 0.3892, 0.2905, 0.8126], ["O", 0.414, 0.413, 0.6173], ["Y", 0.7038, 0.8117, 0.9057], ["O", 0.0813, 0.4387, 0.5515], ["O", 0.1394, 0.774, 0.5971], ["Y", 0.0136, 0.8136, 0.8806], ["O", 0.2692, 0.4578, 0.9475], ["O", 0.9501, 0.4346, 0.4716], ["O", 0.3682, 0.3819, 0.7227], ["O", 0.4025, 0.8248, 0.6479], ["Ga", 0.6574, 0.2538, 0.6357], ["O", 0.6428, 0.9301, 0.6863], ["O", 0.756, 0.9969, 0.9504], ["O", 0.2415, 0.2063, 0.8542], ["O", 0.7617, 0.3816, 0.6416], ["O", 0.7799, 0.5186, 0.7249], ["Y", 0.7625, 0.5856, 0.6533], ["O", 0.2979, 0.6792, 0.7666], ["O", 0.5804, 0.6028, 0.7728], ["O", 0.1223, 0.6064, 0.4567], ["Y", 0.4323, 0.4067, 0.5468], ["O", 0.2619, 0.6272, 0.6769], ["O", 0.223, 0.4349, 0.8113], ["O", 0.4984, 0.8638, 0.7583], ["O", 0.0558, 0.3806, 0.8872], ["O", 0.975, 0.5137, 0.6586], ["Y", 0.4371, 0.679, 0.8151], ["O", 0.67, 0.0687, 0.7899], ["O", 0.1155, 0.1324, 0.7762], ["Y", 0.3296, 0.8134, 0.7157], ["Y", 0.5716, 0.4389, 0.726], ["O", 0.6758, 0.7462, 0.4847], ["O", 0.4837, 0.2918, 0.9591], ["O", 0.9458, 0.218, 0.5745], ["O", 0.357, 0.9109, 0.5584], ["Y", 0.1467, 0.6295, 0.5374], ["O", 0.6225, 0.1125, 0.4576], ["O", 0.0109, 0.1929, 0.9573], ["Y", 0.2185, 0.5083, 0.7426], ["O", 0.0455, 0.8807, 0.8109], ["O", 0.0294, 0.0052, 0.6358], ["O", 0.8101, 0.219, 0.4933], ["Y", 0.2752, 0.0434, 0.5077], ["O", 0.96, 0.7954, 0.9519], ["O", 0.0435, 0.0071, 0.4912], ["Y", 0.7595, 0.1085, 0.5557], ["O", 0.1933, 0.7223, 0.8931], ["Y", 0.1195, 0.0778, 0.7099], ["Y", 0.0469, 0.3095, 0.8123], ["Ga", 0.4861, 0.1353, 0.5676], ["O", 0.0458, 0.3712, 0.7428], ["O", 0.2627, 0.7611, 0.4899], ["Ga", 0.071, 0.1507, 0.608], ["O", 0.5131, 0.5252, 0.4931], ["O", 0.7548, 0.2464, 0.9021], ["O", 0.3494, 0.6017, 0.5585], ["Y", 0.931, 0.4167, 0.6], ["O", 0.7077, 0.5168, 0.9522], ["O", 0.5841, 0.742, 0.5813], ["Y", 0.3592, 0.2671, 0.6621], ["Y", 0.3569, 0.8458, 0.9116], ["O", 0.521, 0.7321, 0.9473], ["O", 0.8598, 0.883, 0.4569], ["O", 0.7335, 0.1032, 0.6272], ["O", 0.1197, 0.6241, 0.982], ["O", 0.4401, 0.9474, 0.4755], ["Y", 0.2656, 0.9485, 0.619], ["Y", 0.5865, 0.1476, 0.9196], ["O", 0.4052, 0.0956, 0.7936], ["Y", 0.0779, 0.6935, 0.6596], ["Y", 0.2063, 0.0224, 0.8241], ["Y", 0.4135, 0.6211, 0.6289], ["O", 0.1843, 0.218, 0.4752], ["O", 0.517, 0.2722, 0.8693], ["Y", 0.0193, 0.905, 0.5585], ["O", 0.3254, 0.0426, 0.703], ["O", 0.5911, 0.0097, 0.5538], ["Y", 0.5223, 0.0736, 0.7321], ["O", 0.6138, 0.1289, 0.9939], ["O", 0.8223, 0.5754, 0.586], ["Y", 0.5632, 0.9184, 0.6185], ["O", 0.6739, 0.4766, 0.8643], ["O", 0.8316, 0.9311, 0.869], ["O", 0.6023, 0.264, 0.5762], ["O", 0.6096, 0.761, 0.8471], ["Y", 0.7533, 0.61, 0.8158], ["O", 0.3745, 0.8649, 0.9894], ["O", 0.3522, 0.872, 0.8429], ["O", 0.869, 0.4283, 0.8224], ["Y", 0.7777, 0.7294, 0.5466], ["Y", 0.532, 0.9567, 0.8253], ["Y", 0.6517, 0.7604, 0.7288], ["Y", 0.2085, 0.523, 0.8807], ["Y", 0.016, 0.2837, 0.5073], ["O", 0.1592, 0.2174, 0.6523], ["Y", 0.8959, 0.0988, 0.9024], ["O", 0.8935, 0.1722, 0.8331], ["O", 0.404, 0.5445, 0.8677], ["O", 0.163, 0.0661, 0.567], ["Y", 0.4575, 0.768, 0.5223], ["Y", 0.8426, 0.9616, 0.6637], ["O", 0.8645, 0.6619, 0.8767], ["Ga", 0.9432, 0.4824, 0.7195], ["O", 0.0427, 0.6199, 0.7324], ["O", 0.8778, 0.381, 0.9823], ["O", 0.0868, 0.0285, 0.8873], ["O", 0.5381, 0.964, 0.8978], ["Y", 0.8608, 0.4567, 0.8972], ["O", 0.5589, 0.2437, 0.685], ["O", 0.3783, 0.2084, 0.5316], ["O", 0.3617, 0.3792, 0.4573], ["Y", 0.1811, 0.1975, 0.9179], ["O", 0.9252, 0.9962, 0.7273], ["O", 0.9761, 0.7348, 0.5296], ["Y", 0.9895, 0.801, 0.7494]]}, "definitions": "The barrier for holes is the channel's valence edge less the insulator's, and that for electrons is the insulator's conduction edge less the channel's. By our own rule, the glass's valence edge passes over one filled level for every 20 anions, which in oxides usually puts it 0.2 to 0.7 eV under the highest, and with nitrogen can put it further. Its conduction edge passes over up to as many empty levels that are spread over fewer than ten atoms.", "run_times": ["r²SCAN and HSE06 on the channel's crystal in our DFT code (8 atoms): 26 s on 16 vCPUs (Intel Xeon).", "melt, quench and vibrations of the glass with PET-MAD, 6 runs (100 atoms): 735 to 2,559 s each on 4 vCPUs (AMD EPYC, Intel Xeon).", "r²SCAN relaxation of the glass in our DFT code, 6 runs (100 atoms): 115 to 402 s each on 16 vCPUs (AMD EPYC, Intel Xeon).", "levels of the glass in our DFT code, once with HSE06 and twice with dielectric-dependent PBE0, 6 runs (100 atoms): 218 to 368 s each on 16 vCPUs (AMD EPYC).", "melt and quench of the insulator on the channel with PET-MAD, 10 runs (214 atoms): 876 to 2,015 s each on 16 vCPUs (AMD EPYC).", "r²SCAN relaxation of the stack in our DFT code, 10 runs (214 atoms): 129 to 292 s each on 16 vCPUs (AMD EPYC, Intel Xeon)."]}